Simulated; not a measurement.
{"formula": "BaSrAuSi3", "space_group": "Fmmm", "property": "Mössbauer parameters", "of": {"nucleus": "197Au"}, "method": {"name": "r²SCAN", "program": "dft", "known_error": "Those of linear gold(I) were 11 to 38% too small, and those of square-planar gold(III) up to 1.9 mm/s off, most of all where the measured one is near zero."}, "notes": ["Spin–orbit coupling is left out, which can move the gradients at and beside Au. In our tests it moved some heavy elements' by next to nothing, and Bi's in Bi₂Se₃ by over half.", "The line was fitted to shifts from −1.47 to +2.45 mm/s, so one outside that range may be further off."], "structure": {"cell": {"a": 8.45, "b": 9.748, "c": 14.563}, "sites": [["Ba", "8h", 0, 0.2478, 0], ["Sr", "8f", 0.25, 0.25, 0.25], ["Au", "8i", 0, 0, 0.3314], ["Si", "8i", 0, 0, 0.1636], ["Si", "16n", 0.2457, 0, 0.0827]], "relaxed_in": "r²SCAN", "starting_structure": "a calculated one from the Open Quantum Materials Database"}, "values": {"sites": {"Au": {"isomer_shift_mm_per_s": null, "quadrupole_splitting_mm_per_s": 4.54, "Vzz_1e21_V_per_m2": 42.8, "asymmetry": 0.03, "Vzz_axis": "along b"}}}, "ground_state": {"method": "r²SCAN", "program": "dft", "energy_above_hull_meV_per_atom": 6, "magnetic_order": "none"}, "notes_on_the_results": {"notes": ["The parameters are for atoms at rest. Velocities are for the γ ray of 77.3 keV. The splitting has the sign of eQVzz, for the ground level's tabulated quadrupole moment Q of +547 mb (Stone, IAEA, INDC(NDS)-0833, 2021).", "At Au the isomer shift comes out as +3.90 mm/s.", "By Löwdin's projections in the DFT code, Au's d orbitals hold 9.58 electrons, and dxy + dx²−y² − (dxz + dyz)/2 − dz² is −0.07, with z along the axis of Vzz. These counts move charge from anions to cations, so they compare only between sites with like neighbours, and to about 0.03 electron. A positive imbalance makes Vzz more positive, but uneven p orbitals, which aren't counted, often outweigh it.", "The isomer shift is against a source in Pt, from the density at the nucleus by a straight line that is fitted to the measured shifts of 12 sites. It misses those by nearly a fifth of their range, so the shift isn't given as a value."]}, "run_times": {"this_property": ["r²SCAN single point with electric field gradients (12 atoms, 720 k-points): 91 s on 4 vCPUs (Intel Xeon).", "r²SCAN single point with electric field gradients on a coarser k-mesh as a check (12 atoms, 288 k-points): 41 s on 4 vCPUs (Intel Xeon).", "r²SCAN single point (12 atoms, 288 k-points): 13 s on 16 vCPUs (AMD EPYC).", "Together these used 12 vCPU-minutes."]}}